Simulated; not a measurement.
{"series": "A free film of a compound in the phase tetragonal (P4₂/nmc) with (101) faces, 5 layers of cations thick, at its crystal's own lattice, with 3 × (NH3 taken up) on each face of the cell", "what_changes": "the compound", "about": "These values are gathered from the members' own records, and the series may have further members that aren't given here. A pair of members is compared in the methods that have both. The methods disagree on it if two put it in opposite orders, each by more than any stated margin, and it's otherwise too close to tell if one is within that margin. Signs are counted likewise. A percentage is null where the mean size is within the margin. Agreement between methods doesn't show that they're right.", "quantities": [{"quantity": "the mean surface energy of its two faces, against free NH3 at 0 K, in J/m²", "methods_and_checks": ["Single points, in VASP unless another code is named, on r²SCAN+rVV10 structures that the learned potential PET-MAD searched, at 0 K with static nuclei. One-shot HSE06 is HSE06's energy and levels on r²SCAN+rVV10's orbitals, without self-consistency. r²SCAN+rVV10's adsorption energies of water, with no vibrations, against 10 heats measured on oxides' powders: 39% off on average (our mark is 25%), and 10 are too large in size; the changes between them are 59% off (mark 50%), and 26 of 33 go the right way. This missed our marks. r²SCAN+rVV10's adsorption energies of water and ammonia, with no vibrations, against 6 from thermal desorption off single faces of TiO2 and MgO: 24% off on average (our mark is 25%), and 5 are too large in size; the changes between them are 40% off (mark 50%), and 6 of 6 go the right way. This met our marks. r²SCAN+rVV10's surface energies with water, against 7 measured on powders: 62% off on average (our mark is 25%), and 0 are too large in size; the changes between them are 92% off (mark 50%), and 13 of 17 go the right way. This missed our marks. A search with twice the effort, from another seed, found a lower form, by over 0.02 J/m², in 3 of 34 films with an ending or moved ions that keep their phase. The largest gain was 0.09 J/m², or 8% of their mean surface energy. The records give the forms so found, but a film with no such start may have missed as much."], "members": [{"member": "HfO2", "note": "A film that we count as having left this phase is 0.06 J/m² lower in r²SCAN+rVV10. The bare film that its change counts from is only metastable, 0.09 J/m² over one that has left the phase, in r²SCAN+rVV10.", "r²SCAN+rVV10": 0.368, "r²SCAN": 0.298, "PBEsol": 0.19, "LDA": 0.018, "one-shot HSE06": 0.339}, {"member": "ZrO2", "r²SCAN+rVV10": 0.443, "r²SCAN": 0.381, "PBEsol": 0.27, "LDA": 0.119, "one-shot HSE06": 0.416}, {"member": "Hf0.5Zr0.5O2", "note": "A film that we count as having left this phase is 0.04 J/m² lower in r²SCAN+rVV10. The bare film that its change counts from is only metastable, 0.03 J/m² over one that has left the phase, in r²SCAN+rVV10.", "r²SCAN+rVV10": 0.402, "r²SCAN": 0.335, "PBEsol": 0.228, "LDA": 0.067, "one-shot HSE06": 0.373}], "agreement": {"margin": 0.02, "all methods": {"on_each_member's_sign": {"agree": 2, "disagree": 0, "too_close_to_tell": 1}, "on_each_pair's_order": {"agree": 3, "disagree": 0}}, "r²SCAN against r²SCAN+rVV10": {"on_each_member's_sign": {"agree": 3, "disagree": 0}, "on_each_pair's_order": {"agree": 3, "disagree": 0}, "mean_difference": -0.0663, "mean_absolute_difference_as_percent_of_the_mean_size": 16.4, "mean_absolute_difference_in_changes_between_members_as_percent_of_their_mean_size": 10.7}, "PBEsol against r²SCAN+rVV10": {"on_each_member's_sign": {"agree": 3, "disagree": 0}, "on_each_pair's_order": {"agree": 3, "disagree": 0}, "mean_difference": -0.175, "mean_absolute_difference_as_percent_of_the_mean_size": 43.3, "mean_absolute_difference_in_changes_between_members_as_percent_of_their_mean_size": 6.7}, "LDA against r²SCAN+rVV10": {"on_each_member's_sign": {"agree": 2, "disagree": 0, "too_close_to_tell": 1}, "on_each_pair's_order": {"agree": 3, "disagree": 0}, "mean_difference": -0.336, "mean_absolute_difference_as_percent_of_the_mean_size": 83.2, "mean_absolute_difference_in_changes_between_members_as_percent_of_their_mean_size": 34.7}, "one-shot HSE06 against r²SCAN+rVV10": {"on_each_member's_sign": {"agree": 3, "disagree": 0}, "on_each_pair's_order": {"agree": 3, "disagree": 0}, "mean_difference": -0.0283, "mean_absolute_difference_as_percent_of_the_mean_size": 7.0, "mean_absolute_difference_in_changes_between_members_as_percent_of_their_mean_size": 2.7}}}, {"quantity": "the film's energy over the compound's usual crystal, against free NH3 at 0 K, in meV per cation", "methods_and_checks": ["Single points, in VASP unless another code is named, on r²SCAN+rVV10 structures that the learned potential PET-MAD searched, at 0 K with static nuclei. One-shot HSE06 is HSE06's energy and levels on r²SCAN+rVV10's orbitals, without self-consistency. r²SCAN+rVV10's adsorption energies of water, with no vibrations, against 10 heats measured on oxides' powders: 39% off on average (our mark is 25%), and 10 are too large in size; the changes between them are 59% off (mark 50%), and 26 of 33 go the right way. This missed our marks. r²SCAN+rVV10's adsorption energies of water and ammonia, with no vibrations, against 6 from thermal desorption off single faces of TiO2 and MgO: 24% off on average (our mark is 25%), and 5 are too large in size; the changes between them are 40% off (mark 50%), and 6 of 6 go the right way. This met our marks. r²SCAN+rVV10's surface energies with water, against 7 measured on powders: 62% off on average (our mark is 25%), and 0 are too large in size; the changes between them are 92% off (mark 50%), and 13 of 17 go the right way. This missed our marks. A search with twice the effort, from another seed, found a lower form, by over 0.02 J/m², in 3 of 34 films with an ending or moved ions that keep their phase. The largest gain was 0.09 J/m², or 8% of their mean surface energy. The records give the forms so found, but a film with no such start may have missed as much."], "members": [{"member": "HfO2", "note": "A film that we count as having left this phase is 0.06 J/m² lower in r²SCAN+rVV10. The bare film that its change counts from is only metastable, 0.09 J/m² over one that has left the phase, in r²SCAN+rVV10.", "r²SCAN+rVV10": 230.5, "r²SCAN": 230.7, "PBEsol": 187.7, "LDA": 119.7, "one-shot HSE06": 250.1}, {"member": "ZrO2", "r²SCAN+rVV10": 186.6, "r²SCAN": 187.8, "PBEsol": 155.2, "LDA": 88.5, "one-shot HSE06": 214.7}, {"member": "Hf0.5Zr0.5O2", "note": "A film that we count as having left this phase is 0.04 J/m² lower in r²SCAN+rVV10. The bare film that its change counts from is only metastable, 0.03 J/m² over one that has left the phase, in r²SCAN+rVV10.", "r²SCAN+rVV10": 207.9, "r²SCAN": 208.5, "PBEsol": 170.8, "LDA": 103.6, "one-shot HSE06": 230.7}], "agreement": {"margin": 3.0, "all methods": {"on_each_member's_sign": {"agree": 3, "disagree": 0}, "on_each_pair's_order": {"agree": 3, "disagree": 0}}, "r²SCAN against r²SCAN+rVV10": {"on_each_member's_sign": {"agree": 3, "disagree": 0}, "on_each_pair's_order": {"agree": 3, "disagree": 0}, "mean_difference": 0.667, "mean_absolute_difference_as_percent_of_the_mean_size": 0.3, "mean_absolute_difference_in_changes_between_members_as_percent_of_their_mean_size": 2.3}, "PBEsol against r²SCAN+rVV10": {"on_each_member's_sign": {"agree": 3, "disagree": 0}, "on_each_pair's_order": {"agree": 3, "disagree": 0}, "mean_difference": -37.1, "mean_absolute_difference_as_percent_of_the_mean_size": 17.8, "mean_absolute_difference_in_changes_between_members_as_percent_of_their_mean_size": 26.0}, "LDA against r²SCAN+rVV10": {"on_each_member's_sign": {"agree": 3, "disagree": 0}, "on_each_pair's_order": {"agree": 3, "disagree": 0}, "mean_difference": -104.0, "mean_absolute_difference_as_percent_of_the_mean_size": 50.1, "mean_absolute_difference_in_changes_between_members_as_percent_of_their_mean_size": 28.9}, "one-shot HSE06 against r²SCAN+rVV10": {"on_each_member's_sign": {"agree": 3, "disagree": 0}, "on_each_pair's_order": {"agree": 3, "disagree": 0}, "mean_difference": 23.5, "mean_absolute_difference_as_percent_of_the_mean_size": 11.3, "mean_absolute_difference_in_changes_between_members_as_percent_of_their_mean_size": 19.4}}}, {"quantity": "the film's gap, in eV", "methods_and_checks": ["Single points, in VASP unless another code is named, on r²SCAN+rVV10 structures that the learned potential PET-MAD searched, at 0 K with static nuclei. One-shot HSE06 is HSE06's energy and levels on r²SCAN+rVV10's orbitals, without self-consistency. The crystals' ionisation energies in HSE06, one-shot or self-consistent, against 9 from photoemission on oxides and GaN: 7% off on average (our mark is 10%), and 3 are too large in size; the changes between them are 71% off (mark 50%), and 24 of 27 go the right way. This missed our marks. A search with twice the effort, from another seed, found a lower form, by over 0.02 J/m², in 3 of 34 films with an ending or moved ions that keep their phase. The largest gain was 0.09 J/m², or 8% of their mean surface energy. The records give the forms so found, but a film with no such start may have missed as much. With hydrogen on the faces, the levels depend on which of several nearly tied arrangements is lowest. In 33 of our first 94 watered films with several forms, those within 0.1 eV of each other differed by over 0.5 eV in the vacuum's step, and by up to 1.9 eV, or 30% of an ionisation energy. One-shot gaps are wider than self-consistent ones by 10% in TiO2, 32% in CeO2, and within 5% of them in our other compounds that had both."], "members": [{"member": "HfO2", "note": "A film that we count as having left this phase is 0.06 J/m² lower in r²SCAN+rVV10. The bare film that its change counts from is only metastable, 0.09 J/m² over one that has left the phase, in r²SCAN+rVV10.", "r²SCAN+rVV10": 3.8, "one-shot HSE06": 4.46}, {"member": "ZrO2", "r²SCAN+rVV10": 3.83, "one-shot HSE06": 4.49}, {"member": "Hf0.5Zr0.5O2", "note": "A film that we count as having left this phase is 0.04 J/m² lower in r²SCAN+rVV10. The bare film that its change counts from is only metastable, 0.03 J/m² over one that has left the phase, in r²SCAN+rVV10.", "r²SCAN+rVV10": 3.72, "one-shot HSE06": 4.39}], "agreement": {"margin": 0.05, "one-shot HSE06 against r²SCAN+rVV10": {"on_each_member's_sign": {"agree": 3, "disagree": 0}, "on_each_pair's_order": {"agree": 2, "disagree": 0, "too_close_to_tell": 1}, "mean_difference": 0.663, "mean_absolute_difference_as_percent_of_the_mean_size": 17.5, "mean_absolute_difference_in_changes_between_members_as_percent_of_their_mean_size": 9.1}}}, {"quantity": "the crystal's ionisation energy through the film's faces, as their mean, in eV", "methods_and_checks": ["Single points, in VASP unless another code is named, on r²SCAN+rVV10 structures that the learned potential PET-MAD searched, at 0 K with static nuclei. One-shot HSE06 is HSE06's energy and levels on r²SCAN+rVV10's orbitals, without self-consistency. The crystals' ionisation energies in HSE06, one-shot or self-consistent, against 9 from photoemission on oxides and GaN: 7% off on average (our mark is 10%), and 3 are too large in size; the changes between them are 71% off (mark 50%), and 24 of 27 go the right way. This missed our marks. A search with twice the effort, from another seed, found a lower form, by over 0.02 J/m², in 3 of 34 films with an ending or moved ions that keep their phase. The largest gain was 0.09 J/m², or 8% of their mean surface energy. The records give the forms so found, but a film with no such start may have missed as much. With hydrogen on the faces, the levels depend on which of several nearly tied arrangements is lowest. In 33 of our first 94 watered films with several forms, those within 0.1 eV of each other differed by over 0.5 eV in the vacuum's step, and by up to 1.9 eV, or 30% of an ionisation energy. One-shot gaps are wider than self-consistent ones by 10% in TiO2, 32% in CeO2, and within 5% of them in our other compounds that had both."], "members": [{"member": "HfO2", "note": "A film that we count as having left this phase is 0.06 J/m² lower in r²SCAN+rVV10. The bare film that its change counts from is only metastable, 0.09 J/m² over one that has left the phase, in r²SCAN+rVV10.", "r²SCAN+rVV10": 5.22, "one-shot HSE06": 5.93}, {"member": "ZrO2", "r²SCAN+rVV10": 5.15, "one-shot HSE06": 5.86}, {"member": "Hf0.5Zr0.5O2", "note": "A film that we count as having left this phase is 0.04 J/m² lower in r²SCAN+rVV10. The bare film that its change counts from is only metastable, 0.03 J/m² over one that has left the phase, in r²SCAN+rVV10.", "r²SCAN+rVV10": 5.18, "one-shot HSE06": 5.89}], "agreement": {"margin": 0.05, "one-shot HSE06 against r²SCAN+rVV10": {"on_each_member's_sign": {"agree": 3, "disagree": 0}, "on_each_pair's_order": {"agree": 1, "disagree": 0, "too_close_to_tell": 2}, "mean_difference": 0.71, "mean_absolute_difference_as_percent_of_the_mean_size": 13.7, "mean_absolute_difference_in_changes_between_members_as_percent_of_their_mean_size": null}}}, {"quantity": "the energy of the change from the bare film, against free NH3 at 0 K, in eV for each (NH3 taken up)", "methods_and_checks": ["Single points, in VASP unless another code is named, on r²SCAN+rVV10 structures that the learned potential PET-MAD searched, at 0 K with static nuclei. One-shot HSE06 is HSE06's energy and levels on r²SCAN+rVV10's orbitals, without self-consistency. r²SCAN+rVV10's adsorption energies of water, with no vibrations, against 10 heats measured on oxides' powders: 39% off on average (our mark is 25%), and 10 are too large in size; the changes between them are 59% off (mark 50%), and 26 of 33 go the right way. This missed our marks. r²SCAN+rVV10's adsorption energies of water and ammonia, with no vibrations, against 6 from thermal desorption off single faces of TiO2 and MgO: 24% off on average (our mark is 25%), and 5 are too large in size; the changes between them are 40% off (mark 50%), and 6 of 6 go the right way. This met our marks. r²SCAN+rVV10's surface energies with water, against 7 measured on powders: 62% off on average (our mark is 25%), and 0 are too large in size; the changes between them are 92% off (mark 50%), and 13 of 17 go the right way. This missed our marks. A search with twice the effort, from another seed, found a lower form, by over 0.02 J/m², in 3 of 34 films with an ending or moved ions that keep their phase. The largest gain was 0.09 J/m², or 8% of their mean surface energy. The records give the forms so found, but a film with no such start may have missed as much."], "members": [{"member": "HfO2", "note": "A film that we count as having left this phase is 0.06 J/m² lower in r²SCAN+rVV10. The bare film that its change counts from is only metastable, 0.09 J/m² over one that has left the phase, in r²SCAN+rVV10.", "r²SCAN+rVV10": -1.106, "r²SCAN": -0.946, "PBEsol": -0.979, "LDA": -1.357, "one-shot HSE06": -0.803}, {"member": "ZrO2", "r²SCAN+rVV10": -0.963, "r²SCAN": -0.812, "PBEsol": -0.872, "LDA": -1.222, "one-shot HSE06": -0.704}, {"member": "Hf0.5Zr0.5O2", "note": "A film that we count as having left this phase is 0.04 J/m² lower in r²SCAN+rVV10. The bare film that its change counts from is only metastable, 0.03 J/m² over one that has left the phase, in r²SCAN+rVV10.", "r²SCAN+rVV10": -1.037, "r²SCAN": -0.882, "PBEsol": -0.927, "LDA": -1.291, "one-shot HSE06": -0.757}], "agreement": {"margin": 0.03, "all methods": {"on_each_member's_sign": {"agree": 3, "disagree": 0}, "on_each_pair's_order": {"agree": 3, "disagree": 0}}, "r²SCAN against r²SCAN+rVV10": {"on_each_member's_sign": {"agree": 3, "disagree": 0}, "on_each_pair's_order": {"agree": 3, "disagree": 0}, "mean_difference": 0.155, "mean_absolute_difference_as_percent_of_the_mean_size": 15.0, "mean_absolute_difference_in_changes_between_members_as_percent_of_their_mean_size": 6.3}, "PBEsol against r²SCAN+rVV10": {"on_each_member's_sign": {"agree": 3, "disagree": 0}, "on_each_pair's_order": {"agree": 3, "disagree": 0}, "mean_difference": 0.109, "mean_absolute_difference_as_percent_of_the_mean_size": 10.6, "mean_absolute_difference_in_changes_between_members_as_percent_of_their_mean_size": 25.2}, "LDA against r²SCAN+rVV10": {"on_each_member's_sign": {"agree": 3, "disagree": 0}, "on_each_pair's_order": {"agree": 3, "disagree": 0}, "mean_difference": -0.255, "mean_absolute_difference_as_percent_of_the_mean_size": 24.6, "mean_absolute_difference_in_changes_between_members_as_percent_of_their_mean_size": 5.6}, "one-shot HSE06 against r²SCAN+rVV10": {"on_each_member's_sign": {"agree": 3, "disagree": 0}, "on_each_pair's_order": {"agree": 3, "disagree": 0}, "mean_difference": 0.281, "mean_absolute_difference_as_percent_of_the_mean_size": 27.1, "mean_absolute_difference_in_changes_between_members_as_percent_of_their_mean_size": 30.8}}}, {"quantity": "the mean surface stress, in N/m", "methods_and_checks": ["Single points, in VASP unless another code is named, on r²SCAN+rVV10 structures that the learned potential PET-MAD searched, at 0 K with static nuclei. One-shot HSE06 is HSE06's energy and levels on r²SCAN+rVV10's orbitals, without self-consistency. It hasn't been checked against measurements. A search with twice the effort, from another seed, found a lower form, by over 0.02 J/m², in 3 of 34 films with an ending or moved ions that keep their phase. The largest gain was 0.09 J/m², or 8% of their mean surface energy. The records give the forms so found, but a film with no such start may have missed as much."], "members": [{"member": "HfO2", "note": "A film that we count as having left this phase is 0.06 J/m² lower in r²SCAN+rVV10. The bare film that its change counts from is only metastable, 0.09 J/m² over one that has left the phase, in r²SCAN+rVV10.", "r²SCAN+rVV10": -0.84}, {"member": "ZrO2", "r²SCAN+rVV10": -0.61}, {"member": "Hf0.5Zr0.5O2", "note": "A film that we count as having left this phase is 0.04 J/m² lower in r²SCAN+rVV10. The bare film that its change counts from is only metastable, 0.03 J/m² over one that has left the phase, in r²SCAN+rVV10.", "r²SCAN+rVV10": -0.77}]}]}